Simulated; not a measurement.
{"formula": "La4CN", "space_group": "P2/m", "property": "magnetic moments under pressure", "method": {"name": "r²SCAN+rVV10, from cells of slightly less and more volume with the shape and atoms relaxed, at 0 K", "program": "dft", "known_error": "In our tests of r²SCAN on three strongly magnetic metals, the net moment's fall with pressure was within 12% of the measured one in two of them, but three times too small in YFe₂, and in 29 crystals whose d ln m/d ln V was 1 or more, another meta-GGA found no magnetic order in half, and typically differed by a factor of two in the rest."}, "notes": ["The remaining notes are on the crystal's structure and ground state.", "r²SCAN+rVV10 can give a metal moments that are too large, or that the real one lacks, and can choose the wrong order."], "caution": "The crystal's structure or ground state is in some doubt; see the notes after the results.", "values": {"log_moment_slope_with_log_volume": 0.88, "hydrostatic_bulk_modulus_GPa": 39.2}, "structure": {"cell": {"a": 6.402, "b": 3.704, "c": 7.396, "beta": 115.07}, "sites": [["La", "2m", 0.2347, 0, 0.7875], ["La", "2n", 0.2746, 0.5, 0.2145], ["C", "1a", 0, 0, 0], ["N", "1e", 0.5, 0.5, 0]], "relaxed_in": "r²SCAN+rVV10", "starting_structure": "a calculated one from the Alexandria database"}, "ground_state": {"method": "r²SCAN+rVV10", "program": "dft", "energy_above_hull_meV_per_atom": 3, "magnetic_order": "ferromagnetic", "kind_of_order_is_decided_in_this_method": false}, "notes_on_the_results": {"notes": ["With 2% less and more volume (steps of 0.02 in ln V), and the shape and atoms relaxed, in the same magnetic order, the pressure changes by +0.82 and −0.75 GPa, which is a bulk modulus of 39.2 GPa. Each 1% of volume changes a by 0.21%, b by 0.28% and c by 0.28%, and the angles too.", "The integral of the spin density's size, which is 0.23 μB per atom, changes by −1.56% when squeezed and by +1.98% when stretched, so d ln m/d ln V is 0.88. The net moment changes by −0.020 and +0.015 μB per formula unit.", "The remaining notes are on the crystal's structure and ground state.", "The crystal's strongest bonds, judged by their lengths, formed layers before its relaxation, and now form a three-dimensional network."]}, "run_times": {"this_property": ["r²SCAN+rVV10 relaxation in a fixed cell, 9 runs (6 atoms, 616 k-points, spin-polarised): from 28 s (2 steps) to 48 s (3 steps) on 16 vCPUs, summing to 5.6 min."]}}